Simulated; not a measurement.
{"formula": "Na2PrSmSe4", "space_group": "P2/m", "property": "orbital make-up of the electronic states", "method": {"name": "r²SCAN+rVV10, with Löwdin's projections of the states", "program": "our DFT code", "known_error": "In our tests on 61 crystals, our DFT code and VASP agreed within 0.05 eV on a centre and 1 point on a share nine times in ten, but another choice of orbitals often changes a share by 10 to 60% of itself, and typically moves a centre by 0.1 eV, or by 0.3 for an early metal's d and 0.7 for a metal's p."}, "notes": ["Our DFT code projects the states on free atoms' orbitals, made orthogonal by Löwdin's method, and our own script averages over energy, so counts and shares are approximate.", "A shell's centre is the mean energy of the middle 80% of its filled states, over all its element's atoms, and its marks are the means around their 10% and 90% points. Its count includes its share of the bonds, so a formally empty shell has one too.", "Energies are from the valence-band top, and states are counted down to −17 eV. A shell may have gaps between its marks, so its centre is a mean and needn't be a level. Weight in a distant band can pull a mark far out, and the centre too.", "The shares of the highest filled and the lowest empty state are means over any states that are degenerate with them. Those within 0.3 eV can differ, since a flatter band nearby can outweigh that state.", "The rest of the states lies in shells that aren't named, such as most elements' outer s, or in no orbital, as between the atoms. Most metals' empty p shells aren't projected on, so their neighbours' counts and shares take in part of that weight.", "The d shells of Pr and Sm are wide enough to take in part of the neighbours' states, so their weight in the filled states can be too high.", "These states are calculated without spin–orbit coupling, which would split Se 4p.", "The remaining notes are on the crystal's structure and ground state.", "Pr and Sm are calculated as trivalent, with their 4f electrons held in the core, so those moments and levels are left out. Their PAW files are pslibrary's, regenerated with an added f projector that was set by agreement with VASP.", "Sm's empty 4f level may really lie below the conduction band, and narrow the gap.", "The gap in r²SCAN+rVV10 is usually too narrow, unless a real 4f level lies inside it."], "values": {"filled_shells": {"Pr 5d": {"electrons_per_atom": 1.8, "centre_eV": null, "lower_mark_eV": null, "upper_mark_eV": -1.0}, "Sm 5d": {"electrons_per_atom": 1.8, "centre_eV": null, "lower_mark_eV": null, "upper_mark_eV": -1.0}, "Se 4p": {"electrons_per_atom": 4.9, "centre_eV": -1.48, "lower_mark_eV": -2.6, "upper_mark_eV": -0.5}}, "shares_within_0.3_eV_of_the_valence_band_top_percent": {"Se 4p": 96, "Pr 5d": 1, "Sm 5d": 1, "the rest": 2}, "shares_within_0.3_eV_of_the_conduction_band_bottom_percent": {"Pr 5d": 44, "Sm 5d": 38, "Se 4p": 10, "the rest": 9}, "shares_of_the_highest_filled_state_percent": {"Se 4p": 99, "the rest": 1}, "shares_of_the_lowest_empty_state_percent": {"Sm 5d": 44, "Pr 5d": 39, "Se 4p": 8, "the rest": 8}}, "structure": {"cell": {"a": 7.339, "b": 4.236, "c": 7.301, "beta": 109.57}, "sites": [["Na", "1a", 0, 0, 0], ["Na", "1e", 0.5, 0.5, 0], ["Pr", "1f", 0, 0.5, 0.5], ["Sm", "1g", 0.5, 0, 0.5], ["Se", "2m", 0.2518, 0, 0.7411], ["Se", "2n", 0.2584, 0.5, 0.2615]], "relaxed_in": "r²SCAN+rVV10", "starting_structure": "a calculated one from the Alexandria database"}, "ground_state": {"method": "r²SCAN+rVV10", "program": "our DFT code", "energy_above_hull_meV_per_atom": 2, "magnetic_order_without_4f_moments": "none"}, "notes_on_the_results": {"notes": ["Part of Pr 5d lies far down, among the s bands, which pull its lower mark down to −9.6 eV, and can pull its centre too, which comes out at −2.42 eV, so neither is given as a value.", "Part of Sm 5d lies far down, among the s bands, which pull its lower mark down to −9.8 eV, and can pull its centre too, which comes out at −2.45 eV, so neither is given as a value."]}, "run_times": {"this_property": ["Our DFT code, r²SCAN+rVV10 single point with density of states (8 atoms, 96 k-points, 832-point k-mesh for the density of states): 48 s on 16 vCPUs (Intel Xeon)."]}}